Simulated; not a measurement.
{"property": "migration barrier, by several methods", "host": "BAs", "host_structure": "zinc-blende", "defect": "interstitial Fe", "charge": 0, "unpaired_electrons": 2, "definition": "The highest point of the lowest path that was found on which the guest can travel without end in at least one direction, counted from the defect's lowest form (a form is a relaxed local minimum), at a fixed charge and spin. As for diffusion in equilibrium, the path needn't pass through that form, though a guest that starts there has to get out of it first. The guest may take a host atom's site while that atom stays beside it (within 3.3 Å for the lowest form, unless the path has a lower one, and about 4.7 Å on the way, or 0.3 Å more in the larger cell). It leaves out the energy to form the defect, and any trapping at others. That path is r²SCAN's, for travel in all three dimensions. A rough first look in r²SCAN tried the charges +3, +2, +1 and 0, and set aside +3, for which it had no lowest form that held its carriers. This one was taken as the lowest of the rest over part of the gap. It needn't be the stable one at a given Fermi level.", "in_every_method": "The structures are r²SCAN's, in fixed supercells on the host's r²SCAN lattice, and the other methods' values are at those. A method shares the doubts of those that it builds on. There is no zero-point, thermal or spin–orbit term, and the two functionals have no added dispersion term. The number of unpaired electrons is held.", "check_against_measurements": "Only the two functionals were set against measurements of anything like this defect. The search can miss a lower form or path, which no later method would mend, and a measured barrier can include trapping or be along a harder direction.", "methods": [{"method": "r²SCAN", "program": "dft", "how": "Plane-wave PAW DFT, on the host's r²SCAN lattice, with the supercell fixed and all atoms free. Forms were relaxed from many starts and joined by climbing-image elastic bands, in r²SCAN at 420 eV, in 64 sites with 2×2×2 k-points. The search then went on from its low forms and hops in 216 sites with one mean-value k-point. In all it took 45 relaxations and 14 bands in r²SCAN. r²SCAN's barrier is from single points on the deciding structures, at 520 eV with 2×2×2 k-points. Those runs were made earlier, and aren't among the times below.", "known_error": "It missed 10 loosely measured barriers of interstitials, most in nitrides, by 0.43 eV on average (at worst 1.15 too low).", "barrier_eV": 2.07}, {"method": "HSE06", "program": "dft", "how": "r²SCAN's value, plus the change from r²SCAN to HSE06 in self-consistent single points, in 64 sites at 520 eV with 2×2×2 k-points.", "known_error": "With its own structures it did about as well as r²SCAN on those.", "barrier_eV": 2.06}, {"method": "RPA+ on r²SCAN's orbitals", "program": "dft", "how": "r²SCAN's value, plus the change from r²SCAN to exact exchange with random-phase correlation and a local short-range correction, evaluated once on r²SCAN's orbitals. That is for the whole cell of 64 sites at 500 eV, without the cores' correlation, at the one k-point (½, ½, 0).", "known_error": "It wasn't checked on this sort of defect, and was no nearer than r²SCAN to other guests' measured barriers. Another k-point moved its change by up to 0.24 eV in a test with a small gap, and by 0.03 or less in four others.", "barrier_eV": 2.09, "each_run_with_its_scf": ["20.1 minutes on 32 vCPUs, with 23 GiB", "17.9 minutes on 32 vCPUs, with 23 GiB"]}, {"method": "RPA+ on HSE06's orbitals", "program": "dft", "how": "HSE06's value, plus the change from HSE06 to exact exchange with random-phase correlation and a local short-range correction, evaluated once on HSE06's orbitals. That is for the whole cell of 64 sites at 500 eV, without the cores' correlation, at the one k-point (½, ½, 0).", "known_error": "It wasn't checked on this sort of defect, and was no nearer than r²SCAN to other guests' measured barriers. Other k-points moved its change by up to 0.05 eV in five hops in Si and Ge.", "barrier_eV": 2.1, "each_run_with_its_scf": ["21.6 minutes on 32 vCPUs, with 28 GiB", "21.5 minutes on 32 vCPUs, with 28 GiB"]}, {"method": "CCSD(T) embedded in RPA+", "program": "dft", "how": "The value in RPA+ on HSE06's orbitals, plus the change when coupled cluster with singles, doubles and perturbative triples replaces it for a region around the defect, in the same cell and at the same k-point. It keeps about 8 to 11 virtual natural orbitals for each occupied one, with an MP2 correction for more. The rest of the crystal stays in RPA+.", "known_error": "It wasn't checked on this sort of defect, and was no nearer than r²SCAN to other guests' measured barriers. A larger region or more virtual orbitals moved it by up to 0.03 eV in five simple closed-shell hops.", "why_null": "It wasn't run, since a region of whole shells, with all the nearest neighbours of the atoms that change, would have over about 33 occupied orbitals, the limit that was set for these machines' memory.", "barrier_eV": null}], "structures": {"about": "r²SCAN's places in the smaller cell, in Å, of the atoms near the change, at the minimum and then at the saddle, where like atoms are paired by nearness. The saddle needn't lie beside the minimum, so the arrows needn't show a single hop, and an atom's periodic image may be nearer to the guest than the place that is shown.", "unit_cell_ang": [[4.784, 0.0, 0.0], [0.0, 4.784, 0.0], [0.0, 0.0, 4.784]], "supercell_ang": [[0.0, 0.0, 9.568], [9.568, 0.0, 0.0], [0.0, 9.568, 0.0]], "atoms": ["Fe 0.00 0.00 0.00 → -0.80 -0.80 -0.80", "B -1.22 -1.22 1.22 → -1.20 -1.20 1.23", "B 1.22 -1.22 -1.21 → 1.24 -1.22 -1.20", "B -1.22 1.22 -1.22 → -1.22 1.24 -1.20", "B 1.22 1.22 1.22 → 1.19 1.19 1.19", "As 0.00 0.00 -2.47 → 0.07 0.07 -2.61", "As -2.47 0.00 0.00 → -2.62 0.09 0.06", "As 0.00 -2.47 0.00 → 0.09 -2.62 0.06", "As 2.47 0.00 0.00 → 2.39 -0.01 0.00", "As 0.00 2.47 0.00 → -0.01 2.39 0.00", "As 0.00 0.00 2.47 → 0.00 0.00 2.40", "As -2.39 -2.39 -2.39 → -2.36 -2.36 -2.36", "B -1.21 -3.61 -1.21 → -1.19 -3.65 -1.19", "B -3.61 -1.21 -1.21 → -3.66 -1.18 -1.19", "B -1.21 -1.21 -3.60 → -1.19 -1.19 -3.66"]}, "run_times": ["r²SCAN single point, in the DFT code, 2 runs (65 atoms): 33 to 53 s each on 16 vCPUs (AMD EPYC).", "HSE06 single point, in the DFT code, 2 runs (65 atoms): 222 to 335 s each on 16 vCPUs (AMD EPYC).", "RPA+ single point on r²SCAN's orbitals, in the DFT code, 2 runs (65 atoms): 1,075 to 1,210 s each on 32 vCPUs (AMD EPYC).", "RPA+ single point on HSE06's orbitals, in the DFT code, 2 runs (65 atoms): 1,289 to 1,295 s each on 32 vCPUs (AMD EPYC)."]}